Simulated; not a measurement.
{"formula": "NdNi5Sn", "space_group": "P6_3/mmc", "property": "altermagnetism and spin splitting", "method": {"name": "r²SCAN", "program": "our DFT code", "known_error": "Its classing of a given order agreed with a second analysis for all 137 antiferromagnets in our tests, so it is as sure as the calculated order and structure."}, "notes": ["The class leaves out the moments of the 4f electrons that are held in the core, and so holds only while those have no order of their own.", "The values leave out spin–orbit coupling.", "The remaining notes are on the crystal's structure and ground state.", "Nd is calculated as trivalent, with its 4f electrons held in the core, so their moment and levels are left out. Its PAW file is pslibrary's, regenerated with an added f projector that was set by agreement with VASP.", "The ground state's values with spin–orbit coupling are our DFT code's without it, plus the changes that VASP finds in r²SCAN, since our DFT code can't add it with our PAW files that hold 4f electrons in the core.", "r²SCAN can give a metal moments that are too large, or that the real one lacks, and can choose the wrong order."], "caution": "The crystal's structure or ground state is in some doubt; see the notes after the results.", "structure": {"cell": {"a": 4.891, "c": 19.563}, "sites": [["Nd", "2a", 0, 0, 0], ["Nd", "2c", "1/3", "2/3", 0.25], ["Ni", "2b", 0, 0, 0.25], ["Ni", "2d", "1/3", "2/3", 0.75], ["Ni", "4f", "1/3", "2/3", 0.5442], ["Ni", "12k", 0.1663, 0.3326, 0.6474], ["Sn", "4f", "1/3", "2/3", 0.0874]], "relaxed_in": "r²SCAN", "starting_structure": "a calculated one from the Materials Project"}, "values": {"is_altermagnet_without_4f_moments": false, "largest_spin_moment_within_a_sphere_without_4f_moments_μB": 0.55}, "ground_state": {"method": "r²SCAN", "program": "our DFT code", "energy_above_hull_meV_per_atom": 6, "magnetic_order_without_4f_moments": "antiferromagnetic", "kind_of_order_is_decided_in_this_method": false}, "notes_on_the_results": {"notes": ["In the calculated order, spins are parallel out to 5.84 Å, and opposed in all of the Ni4–Ni4 pairs at 5.94 Å and in none at 6.33 Å. That leaves out the Ni atoms with smaller moments. An element's sites are numbered as they come in the structure. The real crystal's pattern can be another.", "It isn't an altermagnet, since an inversion takes one spin's atoms to the other's, which makes the two spins' bands the same at every k-point. None of the orders that were searched is one.", "The remaining notes are on the crystal's structure and ground state.", "The magnetic order is undecided, since the lowest states are too close to rank with confidence."]}}